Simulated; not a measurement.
{"formula": "NaMnBi", "space_group": "P4/nmm", "property": "Bader charges", "method": {"name": "r²SCAN+rVV10, with Bader's analysis of the density", "program": "our DFT code", "known_error": "In our tests on over 100 crystals, our DFT code's and VASP's mean charges of an element differed by 0.01 e in the median, and by about 0.3 e at most, in perchlorates, where our DFT code's match a calculation with all the electrons."}, "notes": ["A Bader charge is not an oxidation state: in a salt it's usually smaller, and in an alloy it also counts how the atoms share the space.", "Our own script averages the atoms' charges, and gives any maximum of the density on a bond between two like atoms of a non-metal or metalloid to those atoms.", "The values leave out spin–orbit coupling.", "The remaining notes are on the crystal's structure and ground state.", "The ground state's two gaps alone don't show whether spin–orbit coupling has inverted the bands.", "Without spin–orbit coupling, the gap in r²SCAN+rVV10 of a compound of Pb, Bi or Po can be far wider than the real one, as it is in PbTe and Bi₂Te₃.", "With spin–orbit coupling a gap in r²SCAN+rVV10 is usually too narrow, unless the bands are inverted, so it needn't be nearer the real one than the gap without.", "r²SCAN+rVV10 can choose the wrong magnetic order, or give one to a crystal that really has none."], "structure": {"origin_choice": 2, "cell": {"a": 4.504, "c": 7.603}, "sites": [["Na", "2c", 0.25, 0.25, 0.3432], ["Mn", "2a", 0.75, 0.25, 0], ["Bi", "2c", 0.25, 0.25, 0.7712]], "relaxed_in": "r²SCAN+rVV10", "starting_structure": "a calculated one from the Materials Project"}, "values": {"mean_charges_e": {"Na": 0.82, "Mn": 0.56, "Bi": -1.38}, "mean_basin_volumes_Å3": {"Na": 10.6, "Mn": 17.5, "Bi": 49.0}}, "ground_state": {"method": "r²SCAN+rVV10", "program": "our DFT code", "energy_above_hull_meV_per_atom": 0, "magnetic_order": "antiferromagnetic"}, "run_times": {"this_property": ["Our DFT code, r²SCAN+rVV10 single point with Bader charges (6 atoms, 256 k-points, spin-polarised): 34 s on 4 vCPUs (AMD EPYC)."]}}